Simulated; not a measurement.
{"formula": "NiGe2P3", "space_group": "Imm2", "property": "optical response and colour of a metal", "method": {"name": "r²SCAN", "program": "dft", "known_error": "In our tests on 21 metals, its reflectance near 633 nm missed the measured one by 4 percentage points in the median, but by 19 to 28 in copper, TiN and AuAl₂, and in an earlier test by 38 in VN."}, "notes": ["The spectrum is that of independent particles, without local fields or spin–orbit coupling. The free electrons' damping isn't calculated, but taken as 0.1 eV. The transitions between bands are smeared by 0.1 eV, and their lifetimes, which would smooth peaks and dips, are left out.", "A reflectance is a flat surface's at normal incidence, and the colour is that of its mirror reflection in daylight. They and ε are means over polarisations. The film is free-standing and has that mean ε, and the sunlight is AM1.5G. The sphere is far smaller than the wavelength, and a value for a range is a mean over photon energy.", "The lowest plasmon is taken as the first energy at which ε₁ rises through zero with an ε₂ under 2, or under 5 if that zero is sharp. The strongest peak of energy loss can lie far higher. Over 8 eV ε₁ often grazes zero, so the plasmon can be many eV wide, and another zero could have counted. Its energy hasn't been tested against measurement."], "structure": {"cell": {"a": 3.621, "b": 11.362, "c": 5.366}, "sites": [["Ni", "2a", 0, 0, 0], ["Ge", "4d", 0, 0.3363, 0.0108], ["P", "2b", 0, 0.5, 0.2765], ["P", "4d", 0, 0.1565, 0.233]], "relaxed_in": "r²SCAN", "starting_structure": "a calculated one from the Alexandria database"}, "values": {"unscreened_plasma_energy_of_free_electrons_eV": 3.27, "least_unscreened_plasma_energy_over_polarisations_eV": 2.8, "polarisation_of_plasmon_and_onset": "along a", "lowest_plasmon_eV": 18.87, "interband_onset_eV": null, "reflectance_percent": {"450 nm": 46, "550 nm": 43, "633 nm": 39, "650 nm": 39}, "permittivity_at_633_nm": {"ε1": 13, "ε2": 11}, "interband_ε2": {"0.5 eV": 27, "0.75 eV": 28, "1 eV": 10, "1.25 eV": 4.2, "1.5 eV": 6.9, "2 eV": 11, "3 eV": 17, "5 eV": 11}, "colour_CIELAB": {"L*": 71, "a*": -2, "b*": -4, "C*": 4}, "sunlight_absorbed_by_an_opaque_piece_percent": 56, "daylight_through_a_10_nm_film_percent": 29, "width_of_hyperbolic_range_eV": 0.03, "absorption_of_a_small_sphere_in_water_um2_per_um3": {"400 to 700 nm": 9.6, "700 to 1350 nm": 7.6}, "mean_interband_ε2_from_800_to_2500_nm": 15}, "ground_state": {"method": "r²SCAN", "program": "dft", "energy_above_hull_meV_per_atom": 31, "magnetic_order": "none"}, "notes_on_the_results": {"notes": ["The free electrons' plasma energy is 3.27 eV (3.9 along a, 2.8 along b and 3.0 along c). The plasmon is given for light polarised along a, where the crystal conducts best. That polarisation's ε₁ first rises through zero at 1.36 eV, but with an ε₂ of 6.3 that is too damped to count as a plasmon. The lowest zero that is sharp, or has little loss, is the plasmon at 18.87 eV.", "Up to 8 eV, the mean ε₂ of the transitions between bands has local peaks of 34 at 0.6 eV, 18 at 2.8 eV and 14 at 5.4 eV. For light polarised along a, the ε₂ of the transitions between bands is already over 1 at 0.3 eV, the lowest energy that is looked at, so no onset is given. A clear window, in which it stays under 1 just above the plasmon, is looked for only where the plasmon lies under 5 eV.", "At 633 nm, by axis, ε is 8.4 + 7.8i along a, 16 + 13i along b and 16 + 11i along c. Depending on the polarisation, it reflects 33% along a, 43% along b and 42% along c, a contrast of 10 points.", "Between 0.5 and 5 eV, a small sphere of it in water absorbs with its most prominent peak at 4.68 eV, where its cross-section for each volume is 41 μm² per μm³ and ε is 0.32 + 9.9i for the polarisation that absorbs most. The sphere's plasmon needs ε₁ near −3.5 and a small ε₂.", "From 3.94 eV to 4.37 eV, ε₁ is negative for one polarisation and positive for another, and that is the widest of several such stretches. But to count as hyperbolic it has to be larger in size than ε₂ in both, and no such range is 0.05 eV wide. Within that stretch it comes nearest at 4.20 eV, where ε is 5.2 + 12i along a, 3.1 + 12i along b and −2.1 + 11i along c."]}, "run_times": {"this_property": ["r²SCAN single point with independent-particle optics (6 atoms, 540 k-points, 270-point k-mesh for the optics, 69 bands, k·p interpolation between the k-points): 57 s on 4 vCPUs (AMD EPYC)."]}}